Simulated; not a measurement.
{"formula": "Tl2HfSe3", "space_group": "P2_1/m", "property": "infrared spectrum", "method": {"name": "r²SCAN+rVV10, from the harmonic vibrations at Γ and the Born charges, with the response to a field in r²SCAN", "program": "dft", "known_error": "In our tests of r²SCAN on 200 measured infrared and Raman lines of 41 crystals, half of the frequencies were within 1.6% and nine in ten within 7%, soft ones worst, but no intensity was compared with a measurement."}, "notes": ["By symmetry, the optical modes are 12Ag + 6Bg, seen in Raman spectra alone; and 5Au + 10Bu, seen in infrared spectra alone.", "Only a few kinds of bond are examined in naming a mode's motion, so it may also stretch others.", "The lines are at their harmonic, transverse frequencies. Stability away from Γ wasn't calculated. Intensities are areas, averaged over directions and for a mole of the formula as it's written. A relative one has the largest as 100, and is null where symmetry forbids the line. Brackets give the direction of the field that is absorbed. Only the main shares of the kinetic energy are given.", "The values leave out spin–orbit coupling.", "The remaining notes are on the crystal's structure and ground state.", "Without spin–orbit coupling, a narrow gap in r²SCAN+rVV10 of a compound of Sb, Te, Hg or Tl can be too wide as well as too narrow.", "With spin–orbit coupling a gap in r²SCAN+rVV10 is usually too narrow, so it needn't be nearer the real one than the gap without."], "structure": {"cell": {"a": 8.146, "b": 3.882, "c": 10.623, "beta": 97.39}, "sites": [["Tl", "2e", 0.0639, 0.25, 0.1587], ["Tl", "2e", 0.7504, 0.25, 0.5038], ["Hf", "2e", 0.4101, 0.25, 0.8345], ["Se", "2e", 0.1307, 0.25, 0.69], ["Se", "2e", 0.4526, 0.25, 0.2891], ["Se", "2e", 0.6913, 0.25, 0.0139]], "relaxed_in": "r²SCAN+rVV10", "starting_structure": "a measured one from the Crystallography Open Database"}, "values": {"infrared_active_lines": 15, "strongest_line_cm-1": 103, "its_intensity_km_per_mol": 542, "total_intensity_km_per_mol": 1678, "highest_polar_longitudinal_frequency_cm-1": 217, "lines": [{"frequency_cm-1": 29, "symmetry": "Bg", "relative_intensity": null, "raman_active": true, "kinetic_energy": "Tl 92%"}, {"frequency_cm-1": 32, "symmetry": "Ag", "relative_intensity": null, "raman_active": true, "kinetic_energy": "Tl 90%"}, {"frequency_cm-1": 37, "symmetry": "Bu (⊥ b)", "relative_intensity": 2, "raman_active": false, "kinetic_energy": "Tl 80%"}, {"frequency_cm-1": 39, "symmetry": "Au (∥ b)", "relative_intensity": 0, "raman_active": false, "kinetic_energy": "Tl 77%, Hf 15%"}, {"frequency_cm-1": 40, "symmetry": "Ag", "relative_intensity": null, "raman_active": true, "kinetic_energy": "Tl 86%"}, {"frequency_cm-1": 41, "symmetry": "Bg", "relative_intensity": null, "raman_active": true, "kinetic_energy": "Tl 98%"}, {"frequency_cm-1": 41, "symmetry": "Au (∥ b)", "relative_intensity": 0, "raman_active": false, "kinetic_energy": "Tl 67%, Hf 22%"}, {"frequency_cm-1": 43, "symmetry": "Bu (⊥ b)", "relative_intensity": 2, "raman_active": false, "kinetic_energy": "Tl 71%, Hf 18%"}, {"frequency_cm-1": 45, "symmetry": "Ag", "relative_intensity": null, "raman_active": true, "kinetic_energy": "Tl 92%"}, {"frequency_cm-1": 48, "symmetry": "Ag", "relative_intensity": null, "raman_active": true, "kinetic_energy": "Tl 65%, Hf 27%"}, {"frequency_cm-1": 49, "symmetry": "Bg", "relative_intensity": null, "raman_active": true, "kinetic_energy": "Hf 78%, Se 20%"}, {"frequency_cm-1": 59, "symmetry": "Bu (⊥ b)", "relative_intensity": 24, "raman_active": false, "kinetic_energy": "Tl 62%, Se 26%"}, {"frequency_cm-1": 69, "symmetry": "Ag", "relative_intensity": null, "raman_active": true, "kinetic_energy": "Tl 35%, Se 33%, Hf 32%"}, {"frequency_cm-1": 72, "symmetry": "Bu (⊥ b)", "relative_intensity": 16, "raman_active": false, "kinetic_energy": "Tl 76%, Se 18%"}, {"frequency_cm-1": 86, "symmetry": "Ag", "relative_intensity": null, "raman_active": true, "kinetic_energy": "Hf 54%, Se 34%"}, {"frequency_cm-1": 103, "symmetry": "Au (∥ b)", "relative_intensity": 100, "raman_active": false, "kinetic_energy": "Se 66%, Hf 29%", "motion": "stretches Hf–Se"}, {"frequency_cm-1": 106, "symmetry": "Bg", "relative_intensity": null, "raman_active": true, "kinetic_energy": "Se 91%"}, {"frequency_cm-1": 107, "symmetry": "Ag", "relative_intensity": null, "raman_active": true, "kinetic_energy": "Se 88%"}, {"frequency_cm-1": 109, "symmetry": "Au (∥ b)", "relative_intensity": 24, "raman_active": false, "kinetic_energy": "Se 87%", "motion": "stretches Hf–Se"}, {"frequency_cm-1": 111, "symmetry": "Bu (⊥ b)", "relative_intensity": 11, "raman_active": false, "kinetic_energy": "Se 94%"}, {"frequency_cm-1": 122, "symmetry": "Bg", "relative_intensity": null, "raman_active": true, "kinetic_energy": "Se 80%, Hf 20%", "motion": "stretches Hf–Se"}, {"frequency_cm-1": 129, "symmetry": "Bu (⊥ b)", "relative_intensity": 33, "raman_active": false, "kinetic_energy": "Se 80%, Hf 17%"}, {"frequency_cm-1": 130, "symmetry": "Ag", "relative_intensity": null, "raman_active": true, "kinetic_energy": "Se 89%"}, {"frequency_cm-1": 141, "symmetry": "Au (∥ b)", "relative_intensity": 3, "raman_active": false, "kinetic_energy": "Se 99%", "motion": "stretches Hf–Se"}, {"frequency_cm-1": 144, "symmetry": "Bg", "relative_intensity": null, "raman_active": true, "kinetic_energy": "Se 100%", "motion": "stretches Hf–Se"}, {"frequency_cm-1": 151, "symmetry": "Bu (⊥ b)", "relative_intensity": 15, "raman_active": false, "kinetic_energy": "Se 84%", "motion": "stretches Hf–Se"}, {"frequency_cm-1": 162, "symmetry": "Ag", "relative_intensity": null, "raman_active": true, "kinetic_energy": "Se 98%", "motion": "stretches Hf–Se"}, {"frequency_cm-1": 176, "symmetry": "Bu (⊥ b)", "relative_intensity": 40, "raman_active": false, "kinetic_energy": "Se 69%, Hf 29%", "motion": "stretches Hf–Se"}, {"frequency_cm-1": 177, "symmetry": "Ag", "relative_intensity": null, "raman_active": true, "kinetic_energy": "Se 71%, Hf 28%", "motion": "stretches Hf–Se"}, {"frequency_cm-1": 180, "symmetry": "Ag", "relative_intensity": null, "raman_active": true, "kinetic_energy": "Se 78%, Hf 22%", "motion": "stretches Hf–Se"}, {"frequency_cm-1": 188, "symmetry": "Bu (⊥ b)", "relative_intensity": 25, "raman_active": false, "kinetic_energy": "Se 67%, Hf 31%", "motion": "stretches Hf–Se"}, {"frequency_cm-1": 199, "symmetry": "Bu (⊥ b)", "relative_intensity": 14, "raman_active": false, "kinetic_energy": "Se 84%, Hf 15%", "motion": "stretches Hf–Se"}, {"frequency_cm-1": 200, "symmetry": "Ag", "relative_intensity": null, "raman_active": true, "kinetic_energy": "Se 80%, Hf 20%", "motion": "stretches Hf–Se"}]}, "ground_state": {"method": "r²SCAN+rVV10", "program": "dft", "energy_above_hull_meV_per_atom": 0, "magnetic_order": "none"}, "notes_on_the_results": {"notes": ["The Born charges, as means over directions and each element's atoms, are 2.17 for Tl, 4.86 for Hf and −3.07 for Se. A line's dipole needn't follow from the mean Born charges, since their principal values run from 1.44 to 3.78 for Tl, from 3.01 to 6.70 for Hf and from −4.02 to −2.08 for Se."]}, "run_times": {"this_property": ["r²SCAN+rVV10 finite-difference Γ-point phonons with their ground state (12 atoms, 120 k-points): 5.3 min on 16 vCPUs (Intel Xeon).", "r²SCAN DFPT permittivity and Born charges with their ground state (12 atoms, 120 k-points, further k-points of its own for the field's response): 9 s on one H100 GPU.", "Together these used 85 vCPU-minutes and 9 s of an H100."]}}